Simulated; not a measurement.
{"formula": "SrYScTe4", "space_group": "P2/m", "property": "infrared spectrum", "method": {"name": "r²SCAN+rVV10, from the harmonic vibrations at Γ and the Born charges, with the response to a field in r²SCAN", "program": "dft", "known_error": "In our tests of r²SCAN on 200 measured infrared and Raman lines of 41 crystals, half of the frequencies were within 1.6% and nine in ten within 7%, soft ones worst, but no intensity was compared with a measurement."}, "notes": ["By symmetry, the optical modes are 4Ag + 2Bg, seen in Raman spectra alone; and 4Au + 8Bu, seen in infrared spectra alone.", "Only a few kinds of bond are examined in naming a mode's motion, so it may also stretch others.", "The lines are at their harmonic, transverse frequencies. Stability away from Γ wasn't calculated. Intensities are areas, averaged over directions and for a mole of the formula as it's written. A relative one has the largest as 100, and is null where symmetry forbids the line. Brackets give the direction of the field that is absorbed. Only the main shares of the kinetic energy are given.", "The values leave out spin–orbit coupling.", "The remaining notes are on the crystal's structure and ground state.", "Without spin–orbit coupling, a narrow gap in r²SCAN+rVV10 of a compound of Sb, Te, Hg or Tl can be too wide as well as too narrow.", "With spin–orbit coupling a gap in r²SCAN+rVV10 is usually too narrow, so it needn't be nearer the real one than the gap without."], "structure": {"cell": {"a": 7.324, "b": 4.351, "c": 7.895, "beta": 107.87}, "sites": [["Sr", "1a", 0, 0, 0], ["Y", "1f", 0, 0.5, 0.5], ["Sc", "1g", 0.5, 0, 0.5], ["Te", "2m", 0.2576, 0, 0.729], ["Te", "2n", 0.2764, 0.5, 0.2731]], "relaxed_in": "r²SCAN+rVV10", "starting_structure": "a calculated one, made by putting other elements into a structure from the Materials Project or the Crystallography Open Database and relaxing it with the learned potential PET-OMat"}, "values": {"infrared_active_lines": 12, "strongest_line_cm-1": 143, "its_intensity_km_per_mol": 867, "total_intensity_km_per_mol": 2389, "highest_polar_longitudinal_frequency_cm-1": 242, "lines": [{"frequency_cm-1": 53, "symmetry": "Bu (⊥ b)", "relative_intensity": 0, "raman_active": false, "kinetic_energy": "Te 62%, Sr 23%"}, {"frequency_cm-1": 59, "symmetry": "Au (∥ b)", "relative_intensity": 0, "raman_active": false, "kinetic_energy": "Te 65%, Sr 20%"}, {"frequency_cm-1": 77, "symmetry": "Bu (⊥ b)", "relative_intensity": 2, "raman_active": false, "kinetic_energy": "Te 61%, Sr 20%"}, {"frequency_cm-1": 90, "symmetry": "Bg", "relative_intensity": null, "raman_active": true, "kinetic_energy": "Te 100%"}, {"frequency_cm-1": 92, "symmetry": "Ag", "relative_intensity": null, "raman_active": true, "kinetic_energy": "Te 100%"}, {"frequency_cm-1": 102, "symmetry": "Bg", "relative_intensity": null, "raman_active": true, "kinetic_energy": "Te 100%"}, {"frequency_cm-1": 106, "symmetry": "Ag", "relative_intensity": null, "raman_active": true, "kinetic_energy": "Te 100%"}, {"frequency_cm-1": 109, "symmetry": "Au (∥ b)", "relative_intensity": 2, "raman_active": false, "kinetic_energy": "Sr 63%, Te 18%, Sc 17%"}, {"frequency_cm-1": 116, "symmetry": "Ag", "relative_intensity": null, "raman_active": true, "kinetic_energy": "Te 100%"}, {"frequency_cm-1": 122, "symmetry": "Bu (⊥ b)", "relative_intensity": 11, "raman_active": false, "kinetic_energy": "Sr 49%, Te 27%"}, {"frequency_cm-1": 128, "symmetry": "Bu (⊥ b)", "relative_intensity": 18, "raman_active": false, "kinetic_energy": "Sr 62%, Te 33%"}, {"frequency_cm-1": 134, "symmetry": "Au (∥ b)", "relative_intensity": 30, "raman_active": false, "kinetic_energy": "Y 75%, Te 25%", "motion": "stretches Y–Te"}, {"frequency_cm-1": 136, "symmetry": "Ag", "relative_intensity": null, "raman_active": true, "kinetic_energy": "Te 100%"}, {"frequency_cm-1": 143, "symmetry": "Bu (⊥ b)", "relative_intensity": 100, "raman_active": false, "kinetic_energy": "Y 49%, Te 26%, Sc 22%", "motion": "stretches Y–Te"}, {"frequency_cm-1": 155, "symmetry": "Au (∥ b)", "relative_intensity": 73, "raman_active": false, "kinetic_energy": "Sc 74%, Te 22%", "motion": "stretches Sc–Te"}, {"frequency_cm-1": 155, "symmetry": "Bu (⊥ b)", "relative_intensity": 7, "raman_active": false, "kinetic_energy": "Y 41%, Te 33%", "motion": "stretches Y–Te"}, {"frequency_cm-1": 215, "symmetry": "Bu (⊥ b)", "relative_intensity": 15, "raman_active": false, "kinetic_energy": "Sc 64%, Y 27%", "motion": "stretches Sc–Te"}, {"frequency_cm-1": 226, "symmetry": "Bu (⊥ b)", "relative_intensity": 16, "raman_active": false, "kinetic_energy": "Sc 68%, Y 17%", "motion": "stretches Sc–Te"}]}, "ground_state": {"method": "r²SCAN+rVV10", "program": "dft", "energy_above_hull_meV_per_atom": 36, "magnetic_order": "none"}, "notes_on_the_results": {"notes": ["The Born charges, as means over directions and each element's atoms, are 2.89 for Sr, 3.21 for Y, 3.87 for Sc and −2.49 for Te. A line's dipole needn't follow from the mean Born charges, since their principal values run from 2.24 to 3.97 for Sr, from 1.51 to 4.14 for Y, from 2.12 to 4.99 for Sc and from −3.65 to −1.43 for Te."]}, "run_times": {"this_property": ["r²SCAN+rVV10 finite-difference Γ-point phonons with their ground state (7 atoms, 168 k-points): 76 s on 16 vCPUs (AMD EPYC).", "r²SCAN DFPT permittivity and Born charges with their ground state (7 atoms, 168 k-points, 360-point k-mesh for the density and further k-points of its own for the field's response): 15 min on 4 vCPUs (AMD EPYC 7R43).", "Together these used 79 vCPU-minutes."]}}